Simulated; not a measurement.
{"formula": "BaRuO3", "space_group": "P6_3/mmc", "property": "magnetic ground state among collinear orders", "method": {"name": "r²SCAN", "program": "dft", "known_error": "On oxides and halides that come out as metals without a U in our tests, it told rightly whether a magnet has a net moment or is an antiferromagnet in 25 of 44, and gave moments to 32 of 38 that have no magnetic order."}, "notes": ["The moments are spins alone, and a site's is that within a sphere whose radius is about 0.4 of its atom's shortest bond. That holds only a third to three quarters of a 4d or 5d ion's spin.", "A label such as O1 counts that element's sites, in the structure's order.", "Without a U, r²SCAN can turn an insulating oxide or halide with moments into a metal.", "r²SCAN can give a metal moments that are too large, or that the real one lacks, and can choose the wrong order."], "caution": "Some of these results are doubtful; see the notes after them.", "values": {"magnetic_order": "antiferromagnetic", "kind_of_order_is_decided_in_this_method": true, "net_moment_μB_per_formula_unit": 0.0, "site_moments_μB": {"Ru": [0.94, -0.94], "O1": [0.21, -0.21]}, "list_of_orders": [{"order": "parallel spins", "energy_meV_per_magnetic_atom": 0}, {"order": "the ground state's order (spins opposed in all of the Ru–Ru pairs at 2.64 Å, none at 3.97 Å, all at 6.98 Å and none at 7.00 Å)", "energy_meV_per_magnetic_atom": 1.3}, {"order": "spins opposed in none of the Ru–Ru pairs at 2.64 Å, 1/3 at 3.97 Å, none at 6.98 Å and 2/3 at 7.00 Å", "energy_meV_per_magnetic_atom": 16.5}, {"order": "spins opposed in none of the Ru–Ru pairs at 2.64 Å, 1/3 at 3.97 Å, none at 6.98 Å and all at 7.00 Å", "energy_meV_per_magnetic_atom": 17.7}, {"order": "spins opposed in none of the Ru–Ru pairs at 2.64 Å, all at 3.97 Å, none at 6.98 Å and all at 7.00 Å", "energy_meV_per_magnetic_atom": 81}]}, "measured": ["Measurements find no magnetic order (quoted by Dasari et al., arXiv:1511.01371, 2015).", "Measured on BaRuO3 (3C cubic perovskite, Pm-3m): saturation moment per atom 0.16 μB."], "structure": {"cell": {"a": 5.748, "c": 9.54}, "sites": [["Ba", "2a", 0, 0, 0], ["Ba", "2c", "1/3", "2/3", 0.25], ["Ru", "4f", "1/3", "2/3", 0.6152], ["O", "6g", 0.5, 0, 0], ["O", "6h", 0.821, 0.642, 0.25]], "relaxed_in": "r²SCAN", "starting_structure": "a calculated one from the Materials Project"}, "ground_state": {"method": "r²SCAN", "program": "dft", "energy_above_hull_meV_per_atom": 0}, "notes_on_the_results": {"notes": ["By their coarse meshes of k-points, the list's energies can be several meV off.", "Spins are opposed in all of the Ru–Ru pairs at 2.57 Å. The spins form (001) layers 2.2 to 2.6 Å apart, two up and two down. The pairs that O bridges at over 140° are Ru–O–Ru at 3.98 Å (180°), all parallel.", "This is the lowest state found from 11 collinear starts. The list's distances and energies, per Ru, are from rougher runs with fewer k-points, on the structure relaxed from parallel spins. With the two compared states relaxed and with the full k-points, this state lies 9.2 meV per Ru below parallel spins. The list leaves out further states, from +39 up.", "The Ru ions lie on a symmetry axis and, by a rough count from the net moment, may have their d level partly filled, and no run started from a Jahn–Teller distortion that alternates from ion to ion. So r²SCAN could have missed a gap that needs such a distortion, or an order of the orbitals or charges.", "The ground state leaves out spin–orbit coupling, which is strong on Ru, and can change or remove the moments, and with them the order and any gap."]}}